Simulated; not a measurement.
{"formula": "Sr2EuMoO6", "space_group": "P2_1/c", "property": "electric field gradients and quadrupole couplings", "method": {"name": "r²SCAN", "program": "dft", "known_error": "In our tests on 74 crystals, none a known magnet or with a U, 83 quadrupole couplings lay typically 10% from the measured ones, but small ones can be far off, and in four salts with nearly degenerate d orbitals Fe's Mössbauer splittings were mostly 1.6 to 3 times too large."}, "notes": ["The gradients are for atoms at rest. Vzz is the tensor's principal value of largest size. A coupling is the size of eQVzz/h, for the isotope's tabulated quadrupole moment Q (Stone, IAEA, INDC(NDS)-0833, 2021). A site's number counts its element's sites in the structure's order.", "Spin–orbit coupling is left out, which can move the gradients at and beside Eu. In our tests it moved some heavy elements' by next to nothing, and Bi's in Bi₂Se₃ by over half.", "The gradients are those of the magnetic state, whose order, uneven filling of the orbitals or slight distortion can give a site a gradient or an asymmetry that the structure's symmetry forbids. Where it makes a site's atoms differ, the largest is given. An NQR line leaves out the hyperfine field of that order, which would split it.", "The remaining notes are on the crystal's structure and ground state.", "r²SCAN can make the volume of a compound of divalent Eu 5% too small. It also binds trivalent Eu too weakly, by about 0.6 eV for each Eu atom beyond its usual error, in our test against measurement.", "r²SCAN can choose the wrong magnetic order in a metal."], "caution": "Some of these results are doubtful; see the notes after them.", "values": {"sites": {"Sr": {"Vzz_1e21_V_per_m2": -4.74, "asymmetry": 0.11, "isotope": "87Sr", "quadrupole_coupling_size_MHz": 35.0, "highest_NQR_line_MHz": 5.83}, "Eu": {"Vzz_1e21_V_per_m2": null}, "Mo": {"Vzz_1e21_V_per_m2": -2.1, "asymmetry": 0.66, "isotope": "95Mo", "quadrupole_coupling_size_MHz": 1.12, "highest_NQR_line_MHz": 0.312}, "O1": {"Vzz_1e21_V_per_m2": -0.76, "asymmetry": 0.82, "Vzz_axis": "at 74° to its shortest bond (to Mo)", "isotope": "17O", "quadrupole_coupling_size_MHz": 0.468, "highest_NQR_line_MHz": 0.127}, "O2": {"Vzz_1e21_V_per_m2": -1.0, "asymmetry": 0.53, "Vzz_axis": "at 75° to its shortest bond (to Mo)", "isotope": "17O", "quadrupole_coupling_size_MHz": 0.619, "highest_NQR_line_MHz": 0.177}, "O3": {"Vzz_1e21_V_per_m2": -1.4, "asymmetry": 0.26, "Vzz_axis": "at 83° to its shortest bond (to Mo)", "isotope": "17O", "quadrupole_coupling_size_MHz": 0.864, "highest_NQR_line_MHz": 0.256}}}, "structure": {"cell": {"a": 5.817, "b": 5.959, "c": 10.091, "beta": 124.82}, "sites": [["Sr", "4e", 0.261, 0.0464, 0.749], ["Eu", "2a", 0, 0, 0], ["Mo", "2d", 0.5, 0, 0.5], ["O", "4e", 0.1851, 0.0317, 0.2757], ["O", "4e", 0.2749, 0.6845, 0.0444], ["O", "4e", 0.3739, 0.2309, 0.0526]], "relaxed_in": "r²SCAN", "starting_structure": "a calculated one from the Open Quantum Materials Database"}, "ground_state": {"method": "r²SCAN", "program": "dft", "energy_above_hull_meV_per_atom": 0, "magnetic_order": "ferromagnetic"}, "notes_on_the_results": {"notes": ["In 10²¹ V/m², Vzz comes out as +4.18 (asymmetry 0.49) at Eu. That isn't given as a value, since the f shell isn't half full, and this calculation can't be relied on for which of its orbitals are filled.", "By Löwdin's projections, O1's p orbital along the axis of Vzz holds 1.65 electrons, and the two across it 1.64 each on average; O2's p orbital along the axis of Vzz holds 1.65 electrons, and the two across it 1.63 each on average; O3's p orbital along the axis of Vzz holds 1.66 electrons, and the two across it 1.63 each on average. These counts move charge from anions to cations, so they compare only between sites with like neighbours, and to about 0.03 electron. In our tests an imbalance of under 0.2 electron followed the gradient poorly.", "At Sr and Mo, a coarser mesh of k-points may change the gradient by up to a quarter, or by 0.04 × 10²¹ V/m² where it is small.", "Where the asymmetry is near 1, Vzz's sign and axis say little.", "The remaining notes are on the crystal's structure and ground state.", "Its Eu has a moment of about 6 μB, which marks it as trivalent, or nearly so. The real trivalent ion has no moment in its ground state, since its orbital moment, which is left out here, cancels its spin. r²SCAN also puts its one empty majority-spin 4f level at or just above the Fermi level, which closes any real gap or makes it far too narrow.", "r²SCAN puts europium's filled 4f states too high, which often closes a gap, and then makes its magnetic order unreliable. In that functional the crystal's electrons nearly fill whole bands, so the real one may well be a semiconductor."]}, "run_times": {"this_property": ["r²SCAN single point with electric field gradients, 2 runs (20 atoms, spin-polarised): 2.8 min (300 k-points) and 3.6 min (640 k-points) on 16 vCPUs (AMD EPYC).", "r²SCAN single point (20 atoms, 336 k-points, spin-polarised): 2.5 min on 16 vCPUs (AMD EPYC).", "Together these used 2.4 vCPU-hours."]}}